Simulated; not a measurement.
{"formula": "EuNiGe3", "space_group": "I4mm", "property": "Bader charges", "method": {"name": "r²SCAN, with Bader's analysis of the density", "program": "our DFT code", "known_error": "In our tests on over 100 crystals, our DFT code's and VASP's mean charges of an element differed by 0.01 e in the median, and by about 0.3 e at most, in perchlorates, where our DFT code's match a calculation with all the electrons."}, "notes": ["Sites are numbered by element in the order of the structure's list, and are given only where an element's atoms differ by 0.05 e or more.", "A Bader charge is not an oxidation state: in a salt it's usually smaller, and in an alloy it also counts how the atoms share the space.", "Our own script averages the atoms' charges, and gives any maximum of the density on a bond between two like atoms of a non-metal or metalloid to those atoms.", "Electrons between the atoms, as in an electride, count as an atom's unless the density has a maximum there.", "The remaining notes are on the crystal's structure and ground state.", "r²SCAN puts Eu's filled 4f levels too high, which narrows the gap of a compound of divalent Eu or closes it, and its volume can be 5% too small.", "r²SCAN can choose the wrong magnetic order in a metal."], "caution": "The crystal's structure or ground state is in some doubt; see the notes after the results.", "values": {"mean_charges_e": {"Eu": 1.35, "Ni": -0.43, "Ge": -0.3}, "charges_of_unlike_sites_e": {"Ge1": -0.47, "Ge2": -0.22}, "mean_basin_volumes_Å3": {"Eu": 18.9, "Ni": 14.7, "Ge": 19.4}}, "structure": {"cell": {"a": 4.327, "c": 9.813}, "sites": [["Eu", "2a", 0, 0, 0], ["Ni", "2a", 0, 0, 0.3434], ["Ge", "2a", 0, 0, 0.5801], ["Ge", "4b", 0, 0.5, 0.2453]], "relaxed_in": "r²SCAN", "starting_structure": "a calculated one from the Materials Project"}, "ground_state": {"method": "r²SCAN", "program": "our DFT code", "energy_above_hull_meV_per_atom": 0, "magnetic_order": "antiferromagnetic", "kind_of_order_is_decided_in_this_method": false}, "notes_on_the_results": {"notes": ["The remaining notes are on the crystal's structure and ground state.", "Learned potentials relaxed some other structures of this formula and put them higher, and DFT didn't calculate them, so one may still be lower.", "The magnetic order is undecided, since the lowest states are too close to rank with confidence."]}, "run_times": {"this_property": ["Our DFT code, r²SCAN single point with Bader charges (10 atoms, 486 k-points, spin-polarised): 26 s on 16 vCPUs (AMD EPYC)."]}}